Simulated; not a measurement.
{"formula": "YPd3As2", "space_group": "C2/m", "property": "Bader charges", "method": {"name": "r²SCAN, with Bader's analysis of the density", "program": "our DFT code", "known_error": "In our tests on over 100 crystals, our DFT code's and VASP's mean charges of an element differed by 0.01 e in the median, and by about 0.3 e at most, in perchlorates, where our DFT code's match a calculation with all the electrons."}, "notes": ["Sites are numbered by element in the order of the structure's list, and are given only where an element's atoms differ by 0.05 e or more.", "A Bader charge is not an oxidation state: in a salt it's usually smaller, and in an alloy it also counts how the atoms share the space.", "Our own script averages the atoms' charges, and gives any maximum of the density on a bond between two like atoms of a non-metal or metalloid to those atoms.", "Electrons between the atoms, as in an electride, count as an atom's unless the density has a maximum there."], "values": {"mean_charges_e": {"Y": 1.82, "Pd": -0.33, "As": -0.42}, "charges_of_unlike_sites_e": {"Pd1": -0.32, "Pd2": -0.29, "Pd3": -0.33, "Pd4": -0.36, "Pd5": -0.33, "As1": -0.34, "As2": -0.26, "As3": -0.65}, "mean_basin_volumes_Å3": {"Y": 15.7, "Pd": 17.8, "As": 18.7}}, "structure": {"cell": {"a": 16.614, "b": 4.035, "c": 10, "beta": 107.58}, "sites": [["Y", "2a", 0, 0, 0], ["Y", "4i", 0.1523, 0, 0.6992], ["Pd", "2d", 0, 0.5, 0.5], ["Pd", "4i", 0.0423, 0, 0.3297], ["Pd", "4i", 0.2231, 0, 0.3881], ["Pd", "4i", 0.3195, 0, 0.0346], ["Pd", "4i", 0.3802, 0, 0.8044], ["As", "4i", 0.1994, 0, 0.1325], ["As", "4i", 0.3639, 0, 0.5454], ["As", "4i", 0.4593, 0, 0.211]], "relaxed_in": "r²SCAN", "starting_structure": "a calculated one from the Alexandria database"}, "ground_state": {"method": "r²SCAN", "program": "our DFT code", "energy_above_hull_meV_per_atom": 9, "magnetic_order": "none"}, "run_times": {"this_property": ["Our DFT code, r²SCAN single point with Bader charges (18 atoms, 288 k-points): 61 s on 16 vCPUs (Intel Xeon)."]}}